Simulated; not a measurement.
{"formula": "MgBeSi2P4", "space_group": "I-4", "property": "point defect", "of": {"defect": "O on P's site"}, "method": {"name": "HSE06 supercell at one k-point, with the atoms held where r²SCAN left them after a search in PBEsol, and corrected for its size", "program": "VASP 6.6.1, with our DFT code for the band gap and the permittivities, and pydefect 0.10.1 for the correction", "known_error": "Twenty donors' levels were 0.13 eV from measured ones on average, but the eight deeper than 0.1 eV were 0.3 off and the worst 1.2."}, "notes": ["Charges from +1 to −1 were calculated, in a supercell of 48 atoms whose images lie 10.0 Å apart. There, at one mean-value k-point, away from Γ, VASP relaxed eleven defect structures with PBEsol, and then, with r²SCAN, the best at each charge that the defect held. A relaxation stops, often at its first step in the second functional, once it is predicted to gain under 4 meV more in the first or 8 meV in the second, and that gain is counted. One that runs out of steps may have up to 50 meV left. The size correction (after Kumagai and Oba) uses a static permittivity of 10.1 to 10.4 by axis.", "Only the nearest neighbours are listed, so longer bonds may be left out.", "The remaining notes are on the crystal's structure and ground state.", "The gap in r²SCAN is typically 20 to 30% too narrow, by our tests."], "caution": "Some of these results are doubtful; see the notes after them.", "values": {"host_band_gap_eV": 1.98, "stable_charges": [1, 0, -1], "transition_levels": [{"charges": "+1/0", "above_valence_band_eV": 1.3, "below_conduction_band_eV": 0.68}, {"charges": "0/-1", "above_valence_band_eV": 1.31, "below_conduction_band_eV": 0.67}]}, "structure": {"cell": {"a": 5.368, "c": 10.417}, "sites": [["Mg", "2a", 0, 0, 0], ["Be", "2c", 0, 0.5, 0.25], ["Si", "2b", 0, 0, 0.5], ["Si", "2d", 0, 0.5, 0.75], ["P", "8g", 0.2288, 0.2354, 0.3657]], "relaxed_in": "r²SCAN", "starting_structure": "a calculated one from the Open Quantum Materials Database"}, "ground_state": {"method": "r²SCAN", "program": "our DFT code", "energy_above_hull_meV_per_atom": 54, "magnetic_order": "none"}, "notes_on_the_results": {"notes": ["VASP then ran HSE06 on four of the defect's structures and on the perfect cell, with the atoms held. Those are the states that were stable in r²SCAN or might become so, and the hybrid hasn't tested any other charge. The valence-band top is the perfect cell's highest level, moved by r²SCAN's step from its k-point to the true top, and the gap of 2.0 eV is HSE06's by our DFT code.", "As the Fermi level rises through the gap, the defect's charge goes from +1 to 0, then −1. (+1/0) lies 1.30 eV above the valence-band top and 0.68 eV below the conduction-band bottom. (0/−1) lies 1.31 eV above the valence-band top and 0.67 eV below the conduction-band bottom.", "Counting from the valence-band top, the study from r²SCAN's energies, in the same gap, has (+1/0) at 1.22 eV; (0/−1) at 1.36 eV.", "At a charge of +1, it has 2 Si at 1.79 Å and 1 Mg at 2.13 Å, where P had 1 Be at 2.23 Å, 2 Si at 2.26 Å and 1 Mg at 2.47 Å (of which 1 Be is now 3.58 Å away), and lies 0.7 Å off the site. At a charge of 0, with one unpaired electron and 51% of the atoms' spin on one Si, it has 1 Be at 1.64 Å, 1 Si at 1.70 Å and 1 Mg at 2.06 Å, where P had 1 Be at 2.23 Å, 2 Si at 2.26 Å and 1 Mg at 2.47 Å (of which 1 Si is now 3.28 Å away), and lies 0.8 Å off the site. At a charge of −1, it has 1 Be at 1.62 Å, 1 Si at 1.69 Å and 1 Mg at 2.05 Å, where P had 1 Be at 2.23 Å, 2 Si at 2.26 Å and 1 Mg at 2.47 Å (of which 1 Si is now 3.19 Å away), and lies 0.9 Å off the site, and one Mg atom has moved 0.7 Å towards the defect's site.", "The charge 0 is stable by only 0.01 eV, which is within this method's error, so it may not be stable at all."]}, "run_times": {"this_property": ["Our DFT code, r²SCAN single point (8 atoms, 75 k-points): 4 s on 4 vCPUs (Intel Xeon 6975P-C).", "Our DFT code, HSE06 single point with band energies (8 atoms, 75 k-points, bands at 4 k-points): 44 s on 16 vCPUs (Intel Xeon).", "Our DFT code, r²SCAN single point with band energies (8 atoms, 128 k-points, bands at 4 k-points): 4 s on 4 vCPUs (AMD EPYC 9R45).", "Our DFT code, r²SCAN DFPT Γ-point phonons, permittivity and Born charges with their ground state (8 atoms, 5×5×5 k-mesh, further k-points of its own for the field's response): 52 s on 4 vCPUs (Intel Xeon 6975P-C).", "pydefect, finite-size charge corrections, 15 runs: 2 to 4 s each on 4 vCPUs, summing to 39 s.", "Its runs, timed or not, include those on the perfect crystal, and the semilocal search for the defect's structures."]}}